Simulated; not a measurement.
{"formula": "Ga7Se10", "space_group": "R32", "property": "electric field gradients and quadrupole couplings", "method": {"name": "r²SCAN+rVV10", "program": "dft", "known_error": "In our tests on 74 crystals, 83 quadrupole couplings of various elements lay typically 10% from the measured ones, and within 25% four times in five, though small ones can be far off."}, "notes": ["The gradients are for atoms at rest. Vzz is the tensor's principal value of largest size. A coupling is the size of eQVzz/h, for the isotope's tabulated quadrupole moment Q (Stone, IAEA, INDC(NDS)-0833, 2021). A site's number counts its element's sites in the structure's order.", "The remaining notes are on the crystal's structure and ground state.", "The gap in r²SCAN+rVV10 is typically 20 to 30% too narrow, by our tests."], "values": {"sites": {"Ga1": {"Vzz_1e21_V_per_m2": -8.12, "asymmetry": 0.0, "Vzz_axis": "along c (towards a neighbouring Ga)", "isotope": "69Ga", "quadrupole_coupling_size_MHz": 33.6, "highest_NQR_line_MHz": 16.8}, "Ga2": {"Vzz_1e21_V_per_m2": -5.44, "asymmetry": 0.8, "Vzz_axis": "towards a neighbouring Se", "isotope": "69Ga", "quadrupole_coupling_size_MHz": 22.5, "highest_NQR_line_MHz": 12.4}, "Ga3": {"Vzz_1e21_V_per_m2": -5.39, "asymmetry": 0.23, "Vzz_axis": "towards a neighbouring Se", "isotope": "69Ga", "quadrupole_coupling_size_MHz": 22.3, "highest_NQR_line_MHz": 11.2}, "Se1": {"Vzz_1e21_V_per_m2": -16.5, "asymmetry": 0.0}, "Se2": {"Vzz_1e21_V_per_m2": -37.1, "asymmetry": 0.42}, "Se3": {"Vzz_1e21_V_per_m2": -36.6, "asymmetry": 0.23}, "Se4": {"Vzz_1e21_V_per_m2": -9.67, "asymmetry": 0.17}, "Se5": {"Vzz_1e21_V_per_m2": -15.3, "asymmetry": 0.18}}}, "structure": {"cell": {"a": 13.298, "c": 16.694}, "sites": [["Ga", "6c", 0, 0, 0.0733], ["Ga", "18f", 0.0047, 0.4179, 0.7494], ["Ga", "18f", 0.0794, 0.1938, 0.2713], ["Se", "6c", 0, 0, 0.3306], ["Se", "9d", 0.5861, 0, 0], ["Se", "9e", 0.1749, 0, 0.5], ["Se", "18f", 0.0311, 0.465, 0.393], ["Se", "18f", 0.0557, 0.8648, 0.1311]], "relaxed_in": "r²SCAN+rVV10", "starting_structure": "a guess, made by putting other elements into another crystal's structure, and relaxing or resizing it with learned potentials"}, "ground_state": {"method": "r²SCAN+rVV10", "program": "dft", "energy_above_hull_meV_per_atom": 3, "magnetic_order": "none"}, "notes_on_the_results": {"notes": ["By Löwdin's projections, Ga1's p orbital along the axis of Vzz holds 0.74 electrons, and the two across it 0.54 each on average; Ga2's p orbital along the axis of Vzz holds 0.60 electrons, and the two across it 0.56 each on average; Ga3's p orbital along the axis of Vzz holds 0.61 electrons, and the two across it 0.55 each on average. These counts move charge from anions to cations, so they compare only between sites with like neighbours, and to about 0.03 electron. In our tests such counts followed large changes of a gradient, but not always those of about 10%."]}, "run_times": {"this_property": ["r²SCAN+rVV10 single point with electric field gradients (34 atoms, 54 k-points): 60 s on 16 vCPUs (AMD EPYC).", "r²SCAN+rVV10 single point (34 atoms, 54 k-points): 54 s on 16 vCPUs (AMD EPYC).", "Together these used 30 vCPU-minutes."]}}